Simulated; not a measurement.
{"material": "amorphous Ge₁O₁.₇₁N₀.₁₉ on Si", "family": "amorphous insulators on silicon, germanium and other cubic channels", "design": {"channel": "Si", "host": "Ge", "guest": null, "share": 0.1, "nitrogen": 0.1}, "what": "band alignment of amorphous Ge₁O₁.₇₁N₀.₁₉ and Si(001), as the mean of 10 stacks", "method": "A stack is periodic, with two abrupt interfaces on Si(001), and has no native oxide, interlayer, hydrogen or fixed charge. The insulator has just enough extra anions to take the electrons of the faces' cut bonds. The insulator was melted and quenched between the faces by the learned potential PET-MAD, with every mass set to 25 u, under restraints that keep the channel whole, its back bonds free of anions, the anions apart and the film unpolarised. Then r²SCAN relaxed it for up to about eight steps at one k-point, with the channel's inner planes held, and lined up the two sides by the potentials at their atoms. The insulator's edges are medians over 6 cells of the glass alone, which PET-MAD quenched and r²SCAN relaxed. They are from PBE0 with 1/ε∞ of exact exchange, in one snapshot of PET-MAD's zero-point and 300 K vibrations. The channel's edges are HSE06's at r²SCAN's lattice, with the valence edge raised as spin–orbit coupling raises r²SCAN's. The code is our DFT code, but for the channel's lattice and spin–orbit shift and the glass's ε∞, which are VASP's. The optical permittivity is from r²SCAN in VASP.", "check_against_measurements": {"summary": "This method failed its check, against internal photoemission from one group on 12 channels and photoemission from seven groups on silicon. Between channels, a change in the insulator's conduction edge over the channel's valence edge was 0.68 eV off (root mean square), where 0.5 was allowed and predicting no change gives 0.70. A change of insulator was 0.69 eV off for electrons, against 0.64, and 0.87 for holes, against 0.92. Without silica, both were about twice as far off as predicting no change. Against internal photoemission, the conduction edges of insulators other than silica lay 0.5 eV too low on silicon, on average, and 0.5 eV too high on germanium. Barriers for holes were 0.7 eV too high on average, and Al₂O₃'s and HfO₂'s on silicon 0.9 to 2.3 eV too high. Nine of the alloy channels weren't compared, SiGe among them. The channel's gap, which the barrier for electrons subtracts, is unchecked, as are the density, the permittivity and the bonds.", "properties": {}}, "caveats": ["The potential feels no long-range field, and it sets where the ions near the interface end up, and so the interface's dipole. Melting eight pairs again in r²SCAN moved their mean barriers by up to 0.7 eV, and the standard errors leave that out.", "A stack has a gap if r²SCAN gives it over 0.3 eV at its one k-point. The others are averaged in, and the mean is unsound if they are the majority.", "By our own rule, a cell is partly crystallised if its cations' strongest Bragg peak is over half a perfect crystal's. Glassy ones have 0.15 to 0.4 of it, and some lie between.", "The hybrid's gaps of these glasses can miss those of real films by about 2 eV either way. Silica's is 9.9 eV against a measured 8.9 (Afanas'ev and Stesmans, 2000)."], "percent_of_stacks_with_a_gap": 40.0, "channel_gap_ev": 1.117, "values": {"electron_barrier_ev": null, "hole_barrier_ev": null, "insulator_gap_ev": 5.839, "density_g_cm3": 3.73, "optical_permittivity": 2.779}, "standard_errors_of_sampling": {"electron_barrier_ev": 0.121, "hole_barrier_ev": 0.212, "insulator_gap_ev": 0.213, "density_g_cm3": 0.055, "optical_permittivity": 0.042}, "standard_deviation_between_stacks_ev": 0.303, "with_the_glass_edges_from": {"r2scan": {"electron_barrier_ev": null, "hole_barrier_ev": null}, "hse06": {"electron_barrier_ev": null, "hole_barrier_ev": null}, "dielectric_dependent_pbe0_at_rest": {"electron_barrier_ev": null, "hole_barrier_ev": null}}, "partly_crystallised_but_counted_with_the_rest": {"stacks": "0 of 10", "cells_of_the_glass": "0 of 6"}, "definitions": "The barrier for holes is the channel's valence edge less the insulator's, and that for electrons is the insulator's conduction edge less the channel's. By our own rule, the glass's valence edge passes over one filled level for every 20 anions, which in oxides usually puts it 0.2 to 0.7 eV under the highest, and with nitrogen can put it further. Its conduction edge passes over up to as many empty levels that are spread over fewer than ten atoms.", "notes_on_the_results": {"why_null": "Most of this design's stacks have no gap, so charge can cross their interfaces and pin the line-up. The mean barriers are left null, as are those of each stack with no gap."}, "run_times": ["r²SCAN and HSE06 on the channel's crystal in our DFT code (8 atoms): 26 s on 16 vCPUs (Intel Xeon).", "melt, quench and vibrations of the glass with PET-MAD, 6 runs (116 atoms): 1,190 to 2,680 s each on 4 vCPUs (AMD EPYC, Intel Xeon).", "r²SCAN relaxation of the glass in our DFT code, 6 runs (116 atoms): 173 to 667 s each on 16 vCPUs (AMD EPYC).", "levels of the glass in our DFT code, once with HSE06 and twice with dielectric-dependent PBE0, 6 runs (116 atoms): 464 to 934 s each on 16 vCPUs (AMD EPYC).", "melt and quench of the insulator on the channel with PET-MAD, 10 runs (231 atoms): 1,134 to 1,580 s each on 16 vCPUs (AMD EPYC).", "r²SCAN relaxation of the stack in our DFT code, 10 runs (231 atoms): 159 to 638 s each on 16 vCPUs (AMD EPYC, Intel Xeon)."]}